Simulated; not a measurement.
{"title": "A matched pair for the selective deposition of B-doped Si or SiGe: BCl₃, with no inhibitor, on Cl-terminated SiGe and on SiO₂", "precursor": "BCl₃ [boron trichloride]", "series": ["Selective deposition: BCl₃ [boron trichloride], with no inhibitor, on two surfaces. The first is each member in turn, and the second is amorphous SiO₂ with 4.1 OH per nm²", "Selective deposition: each precursor, with no inhibitor, on two surfaces. The first is Si₀.₅Ge₀.₅(100)-(2×1), with one Cl on each dimer atom, and the second is amorphous SiO₂ with 4.1 OH per nm²"], "method": "Plane-wave PAW DFT, on periodic slabs. Learned potentials quenched any glass and proposed the poses and paths, and r²SCAN+rVV10 refined the lowest, so it gives the structures, bond lengths and charges. The other functionals' energies are single points on those structures, with hybrids only where the slab has a gap. A lower pose or path may exist, and only a few sorts of first reaction were searched.", "known_errors": "Such calculations failed our test of whether they predict a measured selectivity. A kinetic rule, which we fixed beforehand, turned their energies into a call of growth on one surface, on the other, or with no selectivity. It was right for 22 of 50 published cases (44%), where always saying “no selectivity” is right for 25. Of the 25 selective cases it got 6 and had 3 backwards, and it called 9 of the other 25 selective. Where all the functionals agreed it was right for 19 of 38. On 24 further cases it got 11, as does that same guess. This tests the slabs, the energies and that rule together, and says nothing of any one energy's accuracy. The simpler comparisons of rates that are given here weren't tested themselves, and neither they nor the methods' agreement should be read as a forecast of whether or where a film grows. Each surface is one small, ideal patch, which is taken to stay as it is. A rate is that of the most reactive site that was found, however scarce, so a face with few such sites can seem as reactive as one with many. Steps, grain boundaries, dirt, later reactions, the precursor's decomposition in the gas and the growth of nuclei are left out, so a ratio of first steps' rates isn't a film's selectivity. This method's transition states missed our check against measurements: r²SCAN+rVV10 put 18 of 19, mostly of small molecules on silicon and metals, lower against the gas than experiments do, and was off by 0.38 eV on average (76% of their mean size, or 3.7 decades in a rate at 250 °C), and rev-vdW-DF2 by 0.30 eV (59%). A second check judged r²SCAN+rVV10's mean errors by pass marks that we fixed beforehand. Its measurements are mostly of small molecules, and its desorptions mostly of weakly bound ones, near 200 K. The 55 free-energy barriers to desorption from metals were 22% off, mostly too high, which passes, but is no better than guessing one value for all (rev-vdW-DF2 was 30% off, mostly too low, and misses). Without Au and Ag r²SCAN+rVV10's error is 32%, which would miss. The 31 on bare oxides and graphite were 18% off, which passes (rev-vdW-DF2 was 29% off, and misses). The 20 prefactors of desorption were 1.5 decades off, mostly too high, which only just passes, but is no better than guessing one value for all. The 16 free-energy barriers to a first reaction on metals were 26% off, mostly too low, which misses (rev-vdW-DF2 was 26% off, mostly too low, and misses). The 14 free-energy barriers to a layer's decomposition on metals were 51% off, mostly too high, which misses, and is no better than guessing one value for all (rev-vdW-DF2 was 50% off, and misses). The worst was four times too high, in a perfect layer that left its fragments no free site, and 3 more layers gave no value. The 10 chances that a precursor reacts at a collision were 4.2 decades off, too high in 8, which misses, and is no better than guessing one value for all (rev-vdW-DF2 was 4.0 decades off, too high in 8, and misses). About half of those references are our estimates from the dose that saturates a face, whereas the calculation is for its best site. The 12 chances that H₂ or CH₄ reacts at a collision with a metal were 1.6 decades off, too high in 12, which passes (rev-vdW-DF2 was 1.0 decades off, too high in 10, and passes). The 43 full layers' densities were 27% off, which misses. On metals the outcome was right for 42 of 43 molecules that react on heating, and 18 of 27 that leave whole, which misses. Another 5 of its slowest cases hadn't ended. No rate was checked for a precursor of Mo, Ru or Hf, on a native oxide, or for any precursor on a layer. The SiO₂ slab isn't in its lowest form. The values here count from the slab as it was prepared, unless they say otherwise.", "definitions": "Energies are electronic ones, in eV, with no zero-point term. A binding energy, a top and a reaction energy count from the surface and the molecule apart, and are negative where they lie lower. A reaction's top is its highest saddle, or what stands in for one, and its products may lie higher still. Its barrier is that top above the whole molecule's bound state, as it's given. No barrier was searched between that state and the gas or a path's start, so the desorption barrier is taken as the binding's size. A reaction's values are those of the site where its path was followed, and its product may lie lower at another. A table of the fastest reaction's rates takes each method's own fastest at each temperature. A star marks what is bound to the surface, and ·H a molecule or ligand that has taken up a hydrogen.", "rates": {"about": "Rates are by transition-state theory, from each named method's energies on r²SCAN+rVV10's structures, with a value for each temperature. The spread is the range of the methods' logarithms. rev-vdW-DF2 and optB88-vdW are close kin, so their agreement shows little. Gases are ideal, with their translation, rigid rotation, symmetry number and spin. Calculated vibrations are r²SCAN+rVV10's harmonic ones, of the whole molecule and of the surface's light atoms that it engages. A small imaginary one counts as real, and any under 50 cm⁻¹ is raised to that. Every site is taken to cover 0.2 nm², to match the calculated one, to ignore its neighbours and to trap each molecule that strikes it while it's empty. Desorption follows from that by detailed balance. “At once” marks a constant over kT/h, about 10¹³ s⁻¹, where this theory fails and no spread is given. A reaction's rate is how fast an unreacted site is converted for good, if that were its only reaction. A product can fall back until its by-product leaves, or until a further step uses it up, which is assumed to take a second. Only the time that a site spends unreacted is counted, so a rate can exceed that step's. The rate includes the wait for a molecule, so it can't exceed the collisions, and methods that all reach that limit may still differ on the barrier. Tunnelling, other conformers and a weakly bound molecule's free gliding are left out, so the spread isn't the whole error. These are single steps on an ideal face, and not rates of growth.", "celsius": [400, 500, 600], "pressures_Pa": {"precursor": 10}}, "surfaces": {"Cl-terminated SiGe": {"is": "Si₀.₅Ge₀.₅(100)-(2×1), with one Cl on each dimer atom", "note": "The alloy is one random arrangement, with each layer half Ge and every dimer Si–Ge, whereas Ge gathers at a real face.", "slab's_band_edges_from_the_vacuum_eV": {"r²SCAN+rVV10": {"highest_filled": -6.31, "lowest_empty": -4.83}, "HSE06-D3(BJ)": {"highest_filled": -6.61, "lowest_empty": -4.71}}}, "SiO₂": {"is": "amorphous SiO₂ with 4.1 OH per nm²", "note": "This is one patch of 1.5 nm² of one glass, whose sites differ from each other and from other patches'. It has strained small rings, and hollows about 5 Å deep.", "slab's_band_edges_from_the_vacuum_eV": {"r²SCAN+rVV10": {"highest_filled": -8.15, "lowest_empty": -1.93}, "HSE06-D3(BJ)": {"highest_filled": -9.09, "lowest_empty": -1.75}}}}, "precursor_on_the_clean_surfaces": {"Cl-terminated SiGe": {"cell": "1.22 nm², 80 atoms before the gas, 2×2 k-points and 510 eV", "whole_molecule": {"held_by": "no bond or hydrogen bond, going by distances", "shortest_distances_Å": {"its B to the face's Cl": 3.3}, "binding_energy_eV": {"r²SCAN+rVV10": -0.26, "rev-vdW-DF2": -0.23, "optB88-vdW": -0.34, "HSE06-D3(BJ)": -0.31, "ωB97M-V": -0.29, "spread": "0.11 eV (42%)"}, "vibrations": "calculated", "desorption": {"log10_rate_constant_per_second": {"r²SCAN+rVV10": ["at once", "at once", "at once"], "rev-vdW-DF2": ["at once", "at once", "at once"], "optB88-vdW": ["at once", "at once", "at once"], "HSE06-D3(BJ)": ["at once", "at once", "at once"], "ωB97M-V": ["at once", "at once", "at once"]}}}, "fastest_reaction_by_r²SCAN+rVV10_at_500_C": {"equation": "BCl₃ → BCl₂* + Cl*, with further changes of bonds, opening one of the face's Si–Ge bonds", "doubts": ["Some of these results are doubtful; see the notes after them."], "sort": "scission of its B–Cl bond", "lengths_at_its_top_Å": {"B–Cl, parting": 3.39, "Ge–Si, parting": 3.37, "B–Ge, forming": 2.73, "Cl–Si, forming": 2.06}, "barrier_eV": {"r²SCAN+rVV10": 1.93, "rev-vdW-DF2": 1.71, "optB88-vdW": 1.68, "HSE06-D3(BJ)": 1.88, "ωB97M-V": 1.79, "spread": "0.25 eV (13%)"}, "top_eV": {"r²SCAN+rVV10": 1.67, "rev-vdW-DF2": 1.48, "optB88-vdW": 1.33, "HSE06-D3(BJ)": 1.58, "ωB97M-V": 1.5, "spread": "0.34 eV (20%)"}, "reaction_energy_eV": {"r²SCAN+rVV10": 0.89, "rev-vdW-DF2": 0.83, "optB88-vdW": 0.7, "HSE06-D3(BJ)": 0.86, "ωB97M-V": 0.75, "spread": "0.19 eV (21%)"}, "vibrations": "calculated", "log10_prefactor_per_second_at_500_C": 11.5, "notes_on_the_results": {"doubts": ["By r²SCAN+rVV10 at 500 °C its product mostly falls back, so its rate rests on the assumed further step, and would be higher if that is quicker.", "Bonds other than its own changed too, and the energies include that."]}}, "log10_rate_of_the_fastest_reaction_per_site_per_second": {"r²SCAN+rVV10": [-20.4, -19.4, -18.6], "rev-vdW-DF2": [-19.9, -19.0, -18.3], "optB88-vdW": [-19.0, -18.2, -17.5], "HSE06-D3(BJ)": [-20.1, -19.2, -18.4], "ωB97M-V": [-19.3, -18.5, -17.8], "spread": [1.4, 1.2, 1.1]}}, "SiO₂": {"cell": "1.45 nm², 101 atoms before the gas, 1×1 k-points and 540 eV", "whole_molecule": {"held_by": "1 bond between its B and the face's O and 3 hydrogen bonds between its Cl and the face's H", "shortest_distances_Å": {"its B to the face's O": 1.53, "its Cl to the face's H": 2.31}, "its_most_stretched_bond": "B–Cl, by 9%", "bader_charge_of_the_bound_molecule_e": 0.01, "binding_energy_eV": {"r²SCAN+rVV10": -0.84, "rev-vdW-DF2": -0.71, "optB88-vdW": -0.78, "HSE06-D3(BJ)": -0.87, "ωB97M-V": -0.8, "spread": "0.16 eV (19%)"}, "vibrations": "calculated", "desorption": {"log10_prefactor_per_second_at_500_C": 16.9, "log10_rate_constant_per_second": {"r²SCAN+rVV10": [11.4, 12.1, 12.7], "rev-vdW-DF2": [12.3, 12.9, "at once"], "optB88-vdW": [11.9, 12.5, 13.0], "HSE06-D3(BJ)": [11.2, 11.9, 12.5], "ωB97M-V": [11.7, 12.4, 12.9], "spread": [1.1, 1.0, null]}}}, "fastest_reaction_by_r²SCAN+rVV10_at_500_C": {"equation": "O–H* + BCl₃ → O–BCl₂* + HCl", "sort": "exchange of its Cl with the face's O–H", "lengths_at_its_top_Å": {"O–H, parting": 1.05, "H–Cl, forming": 1.82, "B–O, forming": 1.42}, "barrier_eV": {"r²SCAN+rVV10": 0.3, "rev-vdW-DF2": 0.3, "optB88-vdW": 0.29, "HSE06-D3(BJ)": 0.38, "ωB97M-V": 0.37, "spread": "0.09 eV (30%)"}, "top_eV": {"r²SCAN+rVV10": -0.54, "rev-vdW-DF2": -0.41, "optB88-vdW": -0.49, "HSE06-D3(BJ)": -0.49, "ωB97M-V": -0.43, "spread": "0.13 eV (24%)"}, "reaction_energy_with_the_by_product_in_the_gas_eV": {"r²SCAN+rVV10": -0.47, "rev-vdW-DF2": -0.42, "optB88-vdW": -0.5, "HSE06-D3(BJ)": -0.47, "ωB97M-V": -0.54, "spread": "0.12 eV (26%)"}, "the_same_with_the_product_settled_to_a_lower_form_which_the_rates_do_not_use_eV": {"r²SCAN+rVV10": -0.63, "rev-vdW-DF2": -0.52, "optB88-vdW": -0.6, "HSE06-D3(BJ)": -0.65, "ωB97M-V": -0.71, "spread": "0.19 eV (30%)"}, "desorption_barrier_of_the_by_product_eV": {"r²SCAN+rVV10": 0.4, "rev-vdW-DF2": 0.33, "optB88-vdW": 0.38, "HSE06-D3(BJ)": 0.36, "ωB97M-V": 0.32, "spread": "0.08 eV (20%)"}, "vibrations": "calculated", "log10_prefactor_per_second_at_500_C": 13.0}, "log10_rate_of_the_fastest_reaction_per_site_per_second": {"r²SCAN+rVV10": [3.8, 3.4, 3.0], "rev-vdW-DF2": [2.9, 2.6, 2.3], "optB88-vdW": [3.5, 3.1, 2.8], "HSE06-D3(BJ)": [3.5, 3.1, 2.8], "ωB97M-V": [3.1, 2.7, 2.4], "spread": [0.9, 0.8, 0.7]}}}, "comparison": {"about": "These are calculated steps on ideal slabs, and no forecast of whether or where a film grows, even where the methods agree. A rule that we built on such steps called 22 of 50 published cases of selective deposition rightly (44%), where always saying “no selectivity” gets 25. What follows comes from the same states as the rates above. The precursor's uptake is how often an empty site gains it for at least a second. Where the bound molecule stays that long, every collision is assumed to count, less any that a calculated saddle before that state turns back. Otherwise it's the collisions times the chance of its likeliest reaction that leaves its central atom there. It has a range where a product can fall back or carry that atom off, or where the whole molecule, if it ignored its neighbours, would fill most sites but leaves within a second, as the further step that uses that state up takes a second or no time. Where r²SCAN+rVV10 has a by-product leave within that second, its calculated exit is the further step, and gives no range.", "log10_of_the_precursor's_uptake_on_Cl-terminated SiGe_over_that_on_SiO₂": {"r²SCAN+rVV10": ["-24.1 to -16.5", "-22.8 to -14.4", "-21.7 to -12.7"], "rev-vdW-DF2": ["-22.9 to -14.3", "-21.6 to -12.4", "-20.6 to -10.9"], "optB88-vdW": ["-22.4 to -13.8", "-21.2 to -12.0", "-20.3 to -10.5"], "HSE06-D3(BJ)": ["-23.6 to -15.6", "-22.3 to -13.6", "-21.2 to -12.0"], "ωB97M-V": ["-22.4 to -14.6", "-21.2 to -12.7", "-20.2 to -11.2"], "spread": [2.7, 2.4, 2.2]}, "at_500_C": "By r²SCAN+rVV10, on Cl-terminated SiGe the precursor is taken up by reacting (BCl₃ → BCl₂* + Cl*, with further changes of bonds, opening one of the face's Si–Ge bonds), at under 10^-10 s⁻¹. On SiO₂ the precursor is taken up by reacting (O–H* + BCl₃ → O–BCl₂* + HCl), at about 10^3 s⁻¹. Its calculated uptake is at least tenfold faster on SiO₂ by all 5 methods."}}